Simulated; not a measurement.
{"formula": "SrSeO4", "space_group": "P2_1/c", "property": "formation and cohesive energy", "units": {"formation energy": "eV per atom", "cohesive energy": "eV per atom"}, "notes": ["The measured volume is a single paper's, mostly at room temperature, and other papers' can differ from it by 1 or 2%.", "These energies are for 0 K, without zero-point motion, and without spin–orbit coupling unless their method names it.", "The starting structure is a measured one from the Crystallography Open Database, with 24 atoms in the primitive cell.", "A method without structure_from relaxed the crystal itself. Its time sums all of its runs on this crystal, with any search of magnetic orders. A method with structure_from starts from that ground state, whose runs its time leaves out, and so does one with relaxed_again_from, which then relaxes the crystal by its own method. Runs on elements and free atoms, which many crystals share, are mostly left out too. Machines differ, so like runs' times can differ severalfold. K-points are counted before symmetry."], "calculated": {"the local density approximation": [{"method": "LDA", "program": "our DFT code", "notes": ["Its PAW files were made for PBE, and in tests two programs' LDA formation energies typically differed by 0.01 eV per atom, and by 0.02 in oxides."], "values": {"formation energy": -1.99}, "volume_above_measured_percent": -5.5, "vCPU_hours": 0.14, "longest_run": "Our DFT code, LDA single point (24 atoms, 36 k-points, spin-polarised): 18 s on 4 vCPUs (AMD EPYC)"}], "GGAs": [{"method": "BLYP", "program": "our DFT code", "values": {"formation energy": -1.672}, "volume_above_measured_percent": 8.9, "vCPU_hours": 0.16, "longest_run": "Our DFT code, BLYP single point (24 atoms, 36 k-points, spin-polarised): 19 s on 4 vCPUs (AMD EPYC)"}, {"method": "PBE", "program": "VASP 6.6.1", "values": {"formation energy": -1.674}, "volume_above_measured_percent": 5.5}, {"method": "PBE", "program": "our DFT code", "values": {"formation energy": -1.684}, "volume_above_measured_percent": 5.1, "vCPU_hours": 0.17, "longest_run": "Our DFT code, PBE single point (24 atoms, 36 k-points, spin-polarised): 18 s on 4 vCPUs (AMD EPYC)"}, {"method": "PBEsol", "program": "our DFT code", "values": {"formation energy": -1.765}, "volume_above_measured_percent": -0.6, "vCPU_hours": 0.29, "longest_run": "Our DFT code, PBEsol single point (24 atoms, 120 k-points): 30 s on 16 vCPUs (Intel Xeon)"}, {"method": "PBEsol", "program": "VASP 6.6.1", "values": {"formation energy": -1.757}, "volume_above_measured_percent": 0.0}, {"method": "revPBE", "program": "our DFT code", "values": {"formation energy": -1.544}, "volume_above_measured_percent": 10.0, "vCPU_hours": 0.18, "longest_run": "Our DFT code, revPBE single point (24 atoms, 36 k-points, spin-polarised): 20 s on 4 vCPUs (AMD EPYC)", "notes_on_the_results": {"notes": ["Its formation energy is from fcc Sr (space group Fm-3m, ferromagnetic in revPBE, unlike the real metal), trigonal Se (space group P3_121) and O₂ molecules."]}}, {"method": "RPBE", "program": "our DFT code", "values": {"formation energy": -1.54}, "volume_above_measured_percent": 11.6, "vCPU_hours": 0.26, "longest_run": "Our DFT code, RPBE relaxation (24 atoms, 36 k-points, 7 steps): 23 s on 16 vCPUs (Intel Xeon)", "notes_on_the_results": {"notes": ["Its formation energy is from fcc Sr (space group Fm-3m, ferromagnetic in RPBE, unlike the real metal), trigonal Se (space group P3_121) and O₂ molecules."]}}], "GGAs with dispersion forces": [{"method": "BEEF-vdW", "program": "VASP 6.6.1", "values": {"formation energy": -1.705}, "volume_above_measured_percent": 7.5}, {"method": "optB86b-vdW", "program": "VASP 6.6.1", "values": {"formation energy": -1.812}, "volume_above_measured_percent": 0.8}, {"method": "optB88-vdW", "program": "VASP 6.6.1", "values": {"formation energy": -1.851}, "volume_above_measured_percent": 1.4}, {"method": "PBE+D3", "program": "our DFT code", "values": {"formation energy": -1.759}, "volume_above_measured_percent": 1.6, "vCPU_hours": 0.31, "longest_run": "Our DFT code, PBE+D3 single point with band energies (24 atoms, 30 k-points, bands at 88 k-points): 29 s on 16 vCPUs (Intel Xeon)"}, {"method": "rev-vdW-DF2", "program": "VASP 6.6.1", "values": {"formation energy": -1.794}, "volume_above_measured_percent": 1.1}, {"method": "revPBE+D3", "program": "our DFT code", "values": {"formation energy": -1.695}, "volume_above_measured_percent": 2.6, "vCPU_hours": 0.16, "longest_run": "Our DFT code, revPBE+D3 single point (24 atoms, 36 k-points, spin-polarised): 20 s on 4 vCPUs (AMD EPYC)"}, {"method": "rVV10", "program": "VASP 6.6.1", "values": {"formation energy": -1.788}, "volume_above_measured_percent": 2.6}, {"method": "vdW-DF-cx", "program": "VASP 6.6.1", "values": {"formation energy": -1.769}, "volume_above_measured_percent": 0.3}, {"method": "vdW-DF2", "program": "VASP 6.6.1", "values": {"formation energy": -1.808}, "volume_above_measured_percent": 7.7}, {"method": "vdW-DF3-opt2", "program": "VASP 6.6.1", "values": {"formation energy": -1.825}, "volume_above_measured_percent": 0.2}], "meta-GGAs": [{"method": "LAK", "program": "VASP 6.6.1", "values": {"formation energy": -1.896}, "volume_above_measured_percent": 1.2}, {"method": "MS2", "program": "VASP 6.6.1", "values": {"formation energy": -1.766}, "volume_above_measured_percent": 0.8}, {"method": "revTPSS", "program": "VASP 6.6.1", "notes": ["In our tests this functional took one or more elements, which it isn't run on, to energies that seem too low by over 0.1 eV per atom. A compound could do the same."], "values": {"formation energy": -1.694}, "volume_above_measured_percent": 2.2}, {"method": "r²SCAN", "program": "our DFT code", "values": {"formation energy": -1.856, "cohesive energy": 4.47}, "volume_above_measured_percent": 0.3, "vCPU_hours": 0.23, "longest_run": "Our DFT code, r²SCAN single point with band energies (24 atoms, 36 k-points, bands at 89 k-points): 15 s on 16 vCPUs (AMD EPYC)", "notes_on_the_results": {"notes": ["Its formation energy is from fcc Sr (space group Fm-3m, ferromagnetic in r²SCAN, unlike the real metal; the moments lower it by about 8 meV per atom), trigonal Se (space group P3_121) and O₂ molecules."]}}, {"method": "r²SCAN", "program": "VASP 6.6.1", "values": {"formation energy": -1.858, "cohesive energy": 4.45}, "volume_above_measured_percent": 0.5, "notes_on_the_results": {"notes": ["Its formation energy is from fcc Sr (space group Fm-3m, ferromagnetic in r²SCAN, unlike the real metal; the moments lower it by about 8 meV per atom), trigonal Se (space group P3_121) and O₂ molecules."]}}, {"method": "r²SCAN+D3", "program": "our DFT code", "values": {"formation energy": -1.898}, "volume_above_measured_percent": -1.1, "vCPU_hours": 0.29, "longest_run": "Our DFT code, r²SCAN+D3 relaxation (24 atoms, 36 k-points, 6 steps): 23 s on 16 vCPUs (AMD EPYC)", "notes_on_the_results": {"notes": ["Its formation energy is from fcc Sr (space group Fm-3m, ferromagnetic in r²SCAN+D3, unlike the real metal; the moments lower it by about 8 meV per atom), trigonal Se (space group P3_121) and O₂ molecules."]}}, {"method": "r²SCAN+D4", "program": "our DFT code", "values": {"formation energy": -1.897}, "volume_above_measured_percent": -0.9, "vCPU_hours": 0.41, "longest_run": "Our DFT code, r²SCAN+D4 single point with band energies (24 atoms, 36 k-points, bands at 89 k-points): 34 s on 16 vCPUs (Intel Xeon)", "notes_on_the_results": {"notes": ["Its formation energy is from fcc Sr (space group Fm-3m, ferromagnetic in r²SCAN+D4, unlike the real metal; the moments lower it by about 8 meV per atom), trigonal Se (space group P3_121) and O₂ molecules."]}}, {"method": "r²SCAN+rVV10", "program": "our DFT code", "values": {"formation energy": -1.913, "cohesive energy": 4.59}, "volume_above_measured_percent": -1.6, "vCPU_hours": 0.16, "longest_run": "Our DFT code, r²SCAN+rVV10 single point (24 atoms, 36 k-points, spin-polarised): 45 s on 4 vCPUs (Intel Xeon Platinum 8259CL)", "notes_on_the_results": {"notes": ["Its formation energy is from fcc Sr (space group Fm-3m, ferromagnetic in r²SCAN+rVV10, unlike the real metal; the moments lower it by about 8 meV per atom), trigonal Se (space group P3_121) and O₂ molecules."]}}, {"method": "SCAN", "program": "VASP 6.6.1", "values": {"formation energy": -1.872}, "volume_above_measured_percent": -1.1, "notes_on_the_results": {"notes": ["Its formation energy is from fcc Sr (space group Fm-3m, ferromagnetic in SCAN, unlike the real metal), trigonal Se (space group P3_121) and O₂ molecules."]}}], "hybrid functionals": [{"method": "B3LYP", "program": "our DFT code", "values": {"formation energy": -1.768}, "volume_above_measured_percent": 4.8, "vCPU_hours": 0.8, "longest_run": "Our DFT code, r²SCAN single point with band energies (24 atoms, 30 k-points, bands at 86 k-points): 50 s on 16 vCPUs (Intel Xeon)"}, {"method": "HSE06", "program": "our DFT code", "values": {"formation energy": -1.74}, "volume_above_measured_percent": 1.9, "vCPU_hours": 0.72, "longest_run": "Our DFT code, HSE06 single point with band energies (24 atoms, 20 k-points, bands at 3 k-points): 54 s on 16 vCPUs (Intel Xeon)", "notes_on_the_results": {"notes": ["Its formation energy is from fcc Sr (space group Fm-3m, ferromagnetic in the lowest state that our search found in HSE06, unlike the real metal; the moments lower it by about 5 meV per atom), trigonal Se (space group P3_121) and O₂ molecules."]}}, {"method": "HSE06", "program": "VASP 6.6.1", "values": {"formation energy": -1.732}, "volume_above_measured_percent": 2.0}, {"method": "HSE06+D3", "program": "our DFT code", "values": {"formation energy": -1.829}, "volume_above_measured_percent": -2.0, "vCPU_hours": 0.43, "longest_run": "Our DFT code, r²SCAN+rVV10 single point (24 atoms, 36 k-points, spin-polarised): 45 s on 4 vCPUs (Intel Xeon Platinum 8259CL)", "notes_on_the_results": {"notes": ["Its formation energy is from fcc Sr (space group Fm-3m, ferromagnetic in the lowest state that our search found in HSE06+D3, unlike the real metal; the moments lower it by about 5 meV per atom), trigonal Se (space group P3_121) and O₂ molecules."]}}, {"method": "HSEsol", "program": "our DFT code", "values": {"formation energy": -1.817}, "volume_above_measured_percent": -2.2, "vCPU_hours": 2.0, "longest_run": "Our DFT code, HSEsol relaxation (24 atoms, 12 k-points, 7 steps): 4.3 min on 16 vCPUs (AMD EPYC)", "notes_on_the_results": {"notes": ["Its formation energy is from fcc Sr (space group Fm-3m, ferromagnetic in the lowest state that our search found in HSEsol, unlike the real metal), trigonal Se (space group P3_121) and O₂ molecules."]}}, {"method": "PBE0", "program": "our DFT code", "values": {"formation energy": -1.75}, "volume_above_measured_percent": 1.7, "vCPU_hours": 0.6, "longest_run": "Our DFT code, PBE0 relaxation (24 atoms, 12 k-points, 6 steps): 33 s on 16 vCPUs (AMD EPYC)"}, {"method": "r²SCAN0", "program": "our DFT code", "values": {"formation energy": -1.86}, "volume_above_measured_percent": -1.2, "vCPU_hours": 0.79, "longest_run": "Our DFT code, r²SCAN0 relaxation (24 atoms, 12 k-points, 5 steps): 85 s on 16 vCPUs (AMD EPYC)", "notes_on_the_results": {"notes": ["Its formation energy is from fcc Sr (space group Fm-3m, ferromagnetic in the lowest state that our search found in r²SCAN0, unlike the real metal), trigonal Se (space group P3_121) and O₂ molecules."]}}, {"method": "r²SCANh", "program": "our DFT code", "values": {"formation energy": -1.857}, "volume_above_measured_percent": -0.3, "vCPU_hours": 0.58, "longest_run": "Our DFT code, r²SCANh relaxation (24 atoms, 12 k-points, 5 steps): 38 s on 16 vCPUs (AMD EPYC)", "notes_on_the_results": {"notes": ["Its formation energy is from fcc Sr (space group Fm-3m, ferromagnetic in the lowest state that our search found in r²SCANh, unlike the real metal; the moments lower it by about 15 meV per atom), trigonal Se (space group P3_121) and O₂ molecules."]}}]}, "without_a_value": [{"methods": ["AM05 in VASP"], "why": "It ran, and gave no value of this that we count. Its report says: Elemental O couldn't be calculated in AM05, so there is no formation energy."}, {"methods": ["r²SCAN in ABINIT"]}, {"methods": ["r²SCAN-L in VASP"], "why": "Our set-up doesn't run it."}, {"methods": ["OFR2 in VASP"], "why": "Our set-up doesn't run it."}]}